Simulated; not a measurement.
{"series": "Core levels of the products of the adsorption of fluorinating gases on 4H-SiC(0001), with one H on each top Si atom", "what_changes": "the gas", "about": "These values are gathered from the members' own records, and the series may have further members that aren't given here. A pair of members is compared in the methods that have both. The methods disagree on it if two put it in opposite orders, each by more than any stated margin, and it's otherwise too close to tell if one is within that margin. Signs are counted likewise. A percentage is null where the mean size is within the margin. Agreement between methods doesn't show that they're right.", "quantities": [{"quantity": "F 1s binding energy from the clean face's vacuum level, in eV", "methods_and_checks": ["Plane-wave PAW DFT in VASP 6.6.1, as the difference of total energies with and without a core hole, corrected on a surface for the hole's periodic images. Each functional takes the same structure, which r²SCAN+rVV10 in our DFT code relaxed, mostly from a learned potential's proposal. Each element's binding energies are tied to one measured line, so the functionals' agreement on their size shows little, and it's their changes between members that test them. The runs have a frozen core, and on our test molecules r²SCAN's 2p shifts of Al, Si, P and S were on average 6 to 7% larger than all-electron PySCF's, by up to 0.6 eV, and some metals' were off by as large a share or more. A small shift whose initial- and final-state parts nearly cancel can be off by a larger one. A member with unlike atoms of an element gives the sort that its note names. Unless the quantity names an element, that atom can be of another element from one member to the next, as the one that binds comes first. Outside metals each face has its own zero, its vacuum level, so a change of binding energy between faces includes that of their potentials, and spectra wouldn't show it as it stands. Members can differ in their site and coverage, and their own records have the known errors."], "members": [{"member": "F2", "note": "1s of F, bonded to Si of the surface", "r²SCAN": 691.43, "HSE06": 691.29, "PBEsol": 691.33}, {"member": "ClF3", "note": "1s of F, bonded to Si of the surface", "r²SCAN": 690.82, "HSE06": 690.69, "PBEsol": 690.72}, {"member": "XeF2", "note": "1s of F, bonded to Si of the surface; its sort is unchecked against measurements", "r²SCAN": 691.36, "HSE06": 691.23, "PBEsol": 691.26}], "agreement": {"margin": 0.1, "all methods": {"on_each_member's_sign": {"agree": 3, "disagree": 0}, "on_each_pair's_order": {"agree": 2, "disagree": 0, "too_close_to_tell": 1}}, "HSE06 against r²SCAN": {"on_each_member's_sign": {"agree": 3, "disagree": 0}, "on_each_pair's_order": {"agree": 2, "disagree": 0, "too_close_to_tell": 1}, "mean_difference": -0.133, "mean_absolute_difference_as_percent_of_the_mean_size": 0.0, "mean_absolute_difference_in_changes_between_members_as_percent_of_their_mean_size": 1.6}, "PBEsol against r²SCAN": {"on_each_member's_sign": {"agree": 3, "disagree": 0}, "on_each_pair's_order": {"agree": 2, "disagree": 0, "too_close_to_tell": 1}, "mean_difference": -0.1, "mean_absolute_difference_as_percent_of_the_mean_size": 0.0, "mean_absolute_difference_in_changes_between_members_as_percent_of_their_mean_size": 0.0}}}, {"quantity": "shift of the named atom's line from the free molecule's, in eV", "methods_and_checks": ["Plane-wave PAW DFT in VASP 6.6.1, as the difference of total energies with and without a core hole, corrected on a surface for the hole's periodic images. Each functional takes the same structure, which r²SCAN+rVV10 in our DFT code relaxed, mostly from a learned potential's proposal. Each element's binding energies are tied to one measured line, so the functionals' agreement on their size shows little, and it's their changes between members that test them. The runs have a frozen core, and on our test molecules r²SCAN's 2p shifts of Al, Si, P and S were on average 6 to 7% larger than all-electron PySCF's, by up to 0.6 eV, and some metals' were off by as large a share or more. A small shift whose initial- and final-state parts nearly cancel can be off by a larger one. A member with unlike atoms of an element gives the sort that its note names. Unless the quantity names an element, that atom can be of another element from one member to the next, as the one that binds comes first. Outside metals each face has its own zero, its vacuum level, so a change of binding energy between faces includes that of their potentials, and spectra wouldn't show it as it stands. Members can differ in their site and coverage, and their own records have the known errors."], "members": [{"member": "F2", "note": "1s of F, bonded to Si of the surface; counted from free F2's F bonded to F", "r²SCAN": -5.32, "HSE06": -5.44, "PBEsol": -5.51}, {"member": "ClF3", "note": "1s of F, bonded to Si of the surface; counted from free ClF3's F bonded to Cl (the mean of 3 such atoms, at 693.16 eV in r²SCAN, which lie from 692.35 to 694.77)", "r²SCAN": -2.34, "HSE06": -2.42, "PBEsol": -2.46}, {"member": "XeF2", "note": "1s of F, bonded to Si of the surface; counted from free XeF2's F bonded to Xe; its sort is unchecked against measurements", "r²SCAN": 0.02, "HSE06": 0.01, "PBEsol": -0.21}], "agreement": {"margin": 0.1, "all methods": {"on_each_member's_sign": {"agree": 2, "disagree": 0, "too_close_to_tell": 1}, "on_each_pair's_order": {"agree": 3, "disagree": 0}}, "HSE06 against r²SCAN": {"on_each_member's_sign": {"agree": 2, "disagree": 0, "too_close_to_tell": 1}, "on_each_pair's_order": {"agree": 3, "disagree": 0}, "mean_difference": -0.07, "mean_absolute_difference_as_percent_of_the_mean_size": 2.7, "mean_absolute_difference_in_changes_between_members_as_percent_of_their_mean_size": 2.1}, "PBEsol against r²SCAN": {"on_each_member's_sign": {"agree": 2, "disagree": 0, "too_close_to_tell": 1}, "on_each_pair's_order": {"agree": 3, "disagree": 0}, "mean_difference": -0.18, "mean_absolute_difference_as_percent_of_the_mean_size": 7.0, "mean_absolute_difference_in_changes_between_members_as_percent_of_their_mean_size": 2.1}}}, {"quantity": "shift from the substrate's own line, of a surface atom that the species has changed, in eV", "methods_and_checks": ["Plane-wave PAW DFT in VASP 6.6.1, as the difference of total energies with and without a core hole, corrected on a surface for the hole's periodic images. Each functional takes the same structure, which r²SCAN+rVV10 in our DFT code relaxed, mostly from a learned potential's proposal. Each element's binding energies are tied to one measured line, so the functionals' agreement on their size shows little, and it's their changes between members that test them. The runs have a frozen core, and on our test molecules r²SCAN's 2p shifts of Al, Si, P and S were on average 6 to 7% larger than all-electron PySCF's, by up to 0.6 eV, and some metals' were off by as large a share or more. A small shift whose initial- and final-state parts nearly cancel can be off by a larger one. A member with unlike atoms of an element gives the sort that its note names. Unless the quantity names an element, that atom can be of another element from one member to the next, as the one that binds comes first. Outside metals each face has its own zero, its vacuum level, so a change of binding energy between faces includes that of their potentials, and spectra wouldn't show it as it stands. Members can differ in their site and coverage, and their own records have the known errors."], "members": [{"member": "F2", "note": "2p3/2 of surface Si bonded to 3 C, and to F of the species", "r²SCAN": 0.83, "HSE06": 0.83, "PBEsol": 0.76}, {"member": "ClF3", "note": "2p3/2 of surface Si bonded to 3 C, and to F of the species", "r²SCAN": 0.65, "HSE06": 0.65, "PBEsol": 0.57}, {"member": "XeF2", "note": "2p3/2 of surface Si bonded to 3 C, and to F of the species; its sort is unchecked against measurements", "r²SCAN": 0.82, "HSE06": 0.82, "PBEsol": 0.74}], "agreement": {"margin": 0.1, "all methods": {"on_each_member's_sign": {"agree": 3, "disagree": 0}, "on_each_pair's_order": {"agree": 2, "disagree": 0, "too_close_to_tell": 1}}, "HSE06 against r²SCAN": {"on_each_member's_sign": {"agree": 3, "disagree": 0}, "on_each_pair's_order": {"agree": 2, "disagree": 0, "too_close_to_tell": 1}, "mean_difference": 0.0, "mean_absolute_difference_as_percent_of_the_mean_size": 0.0, "mean_absolute_difference_in_changes_between_members_as_percent_of_their_mean_size": 0.0}, "PBEsol against r²SCAN": {"on_each_member's_sign": {"agree": 3, "disagree": 0}, "on_each_pair's_order": {"agree": 2, "disagree": 0, "too_close_to_tell": 1}, "mean_difference": -0.0767, "mean_absolute_difference_as_percent_of_the_mean_size": 10.0, "mean_absolute_difference_in_changes_between_members_as_percent_of_their_mean_size": 5.6}}}]}